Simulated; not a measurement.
{"formula": "Ca3Al3NbSi2O14", "space_group": "P321", "property": "infrared spectrum", "method": {"name": "r²SCAN, from the harmonic vibrations at Γ and the Born charges", "program": "dft", "known_error": "In our tests of r²SCAN on 200 measured infrared and Raman lines of 41 crystals, half of the frequencies were within 1.6% and nine in ten within 7%, soft ones worst, but no intensity was compared with a measurement."}, "notes": ["By symmetry, the optical modes are 10A1, seen in Raman spectra alone; 12A2, seen in infrared spectra alone; and 22E, seen in both Raman and infrared spectra.", "Only a few kinds of bond are examined in naming a mode's motion, so it may also stretch others.", "The lines are at their harmonic, transverse frequencies. Stability away from Γ wasn't calculated. Intensities are areas, averaged over directions and for a mole of the formula as it's written. A relative one has the largest as 100, and is null where symmetry forbids the line. Brackets give the direction of the field that is absorbed. Only the main shares of the kinetic energy are given.", "The remaining notes are on the crystal's structure and ground state.", "In a wide-gap oxide of Ti, V, Nb, Ta, Mo or W, the gap in r²SCAN is typically 0 to 15% below the measured edge of absorption, by our tests."], "caution": "Some of these results are doubtful; see the notes after them.", "structure": {"cell": {"a": 8.011, "c": 4.911}, "sites": [["Ca", "3e", 0.4232, 0, 0], ["Al", "3f", 0.7435, 0, 0.5], ["Nb", "1a", 0, 0, 0], ["Si", "2d", "1/3", "2/3", 0.4558], ["O", "2d", "1/3", "2/3", 0.7812], ["O", "6g", 0.0905, 0.2269, 0.7579], ["O", "6g", 0.155, 0.6835, 0.3197]], "relaxed_in": "r²SCAN", "starting_structure": "a calculated one from the Materials Cloud three-dimensional crystals database, as copied in the data set Massive Atomic Diversity"}, "values": {"infrared_active_lines": 34, "strongest_line_cm-1": 715, "its_intensity_km_per_mol": 2336, "total_intensity_km_per_mol": 18328, "highest_polar_longitudinal_frequency_cm-1": 1053, "lines": [{"frequency_cm-1": 72, "symmetry": "A2 (∥ c)", "relative_intensity": 7, "raman_active": false, "kinetic_energy": "O 78%, Ca 16%"}, {"frequency_cm-1": 105, "symmetry": "E (⊥ c)", "relative_intensity": 22, "raman_active": true, "kinetic_energy": "Ca 79%"}, {"frequency_cm-1": 128, "symmetry": "A2 (∥ c)", "relative_intensity": 11, "raman_active": false, "kinetic_energy": "O 66%"}, {"frequency_cm-1": 148, "symmetry": "E (⊥ c)", "relative_intensity": 1, "raman_active": true, "kinetic_energy": "O 40%, Al 27%, Ca 21%"}, {"frequency_cm-1": 161, "symmetry": "E (⊥ c)", "relative_intensity": 16, "raman_active": true, "kinetic_energy": "O 39%, Ca 37%"}, {"frequency_cm-1": 177, "symmetry": "A2 (∥ c)", "relative_intensity": 6, "raman_active": false, "kinetic_energy": "Ca 71%, O 16%"}, {"frequency_cm-1": 179, "symmetry": "E (⊥ c)", "relative_intensity": 0, "raman_active": true, "kinetic_energy": "O 58%, Si 21%"}, {"frequency_cm-1": 184, "symmetry": "A1", "relative_intensity": null, "raman_active": true, "kinetic_energy": "Ca 55%, O 26%"}, {"frequency_cm-1": 193, "symmetry": "E (⊥ c)", "relative_intensity": 1, "raman_active": true, "kinetic_energy": "O 67%"}, {"frequency_cm-1": 198, "symmetry": "A2 (∥ c)", "relative_intensity": 8, "raman_active": false, "kinetic_energy": "O 31%, Nb 31%, Ca 30%"}, {"frequency_cm-1": 228, "symmetry": "E (⊥ c)", "relative_intensity": 47, "raman_active": true, "kinetic_energy": "Ca 50%, O 44%"}, {"frequency_cm-1": 229, "symmetry": "A1", "relative_intensity": null, "raman_active": true, "kinetic_energy": "O 74%, Si 16%"}, {"frequency_cm-1": 237, "symmetry": "E (⊥ c)", "relative_intensity": 16, "raman_active": true, "kinetic_energy": "Ca 47%, O 45%"}, {"frequency_cm-1": 257, "symmetry": "A1", "relative_intensity": null, "raman_active": true, "kinetic_energy": "Ca 41%, O 41%"}, {"frequency_cm-1": 278, "symmetry": "A1", "relative_intensity": null, "raman_active": true, "kinetic_energy": "O 94%"}, {"frequency_cm-1": 303, "symmetry": "E (⊥ c)", "relative_intensity": 2, "raman_active": true, "kinetic_energy": "O 66%, Al 26%"}, {"frequency_cm-1": 318, "symmetry": "E (⊥ c)", "relative_intensity": 6, "raman_active": true, "kinetic_energy": "O 68%, Ca 17%"}, {"frequency_cm-1": 318, "symmetry": "A2 (∥ c)", "relative_intensity": 36, "raman_active": false, "kinetic_energy": "O 43%, Ca 33%, Si 16%"}, {"frequency_cm-1": 338, "symmetry": "E (⊥ c)", "relative_intensity": 7, "raman_active": true, "kinetic_energy": "O 67%, Al 26%"}, {"frequency_cm-1": 346, "symmetry": "A2 (∥ c)", "relative_intensity": 1, "raman_active": false, "kinetic_energy": "O 44%, Al 40%"}, {"frequency_cm-1": 360, "symmetry": "E (⊥ c)", "relative_intensity": 0, "raman_active": true, "kinetic_energy": "O 67%, Al 28%"}, {"frequency_cm-1": 387, "symmetry": "E (⊥ c)", "relative_intensity": 8, "raman_active": true, "kinetic_energy": "O 72%, Al 21%"}, {"frequency_cm-1": 400, "symmetry": "A2 (∥ c)", "relative_intensity": 8, "raman_active": false, "kinetic_energy": "Al 39%, O 31%, Nb 19%"}, {"frequency_cm-1": 457, "symmetry": "E (⊥ c)", "relative_intensity": 68, "raman_active": true, "kinetic_energy": "O 84%"}, {"frequency_cm-1": 469, "symmetry": "E (⊥ c)", "relative_intensity": 31, "raman_active": true, "kinetic_energy": "O 81%, Si 15%"}, {"frequency_cm-1": 477, "symmetry": "A1", "relative_intensity": null, "raman_active": true, "kinetic_energy": "O 52%, Al 41%"}, {"frequency_cm-1": 495, "symmetry": "E (⊥ c)", "relative_intensity": 1, "raman_active": true, "kinetic_energy": "O 84%"}, {"frequency_cm-1": 553, "symmetry": "A2 (∥ c)", "relative_intensity": 46, "raman_active": false, "kinetic_energy": "O 81%"}, {"frequency_cm-1": 586, "symmetry": "E (⊥ c)", "relative_intensity": 33, "raman_active": true, "kinetic_energy": "O 78%"}, {"frequency_cm-1": 588, "symmetry": "A1", "relative_intensity": null, "raman_active": true, "kinetic_energy": "O 97%"}, {"frequency_cm-1": 635, "symmetry": "E (⊥ c)", "relative_intensity": 7, "raman_active": true, "kinetic_energy": "O 60%, Al 22%, Si 16%"}, {"frequency_cm-1": 647, "symmetry": "A1", "relative_intensity": null, "raman_active": true, "kinetic_energy": "O 74%"}, {"frequency_cm-1": 667, "symmetry": "A2 (∥ c)", "relative_intensity": 6, "raman_active": false, "kinetic_energy": "O 74%"}, {"frequency_cm-1": 686, "symmetry": "E (⊥ c)", "relative_intensity": 29, "raman_active": true, "kinetic_energy": "O 55%, Al 24%, Si 16%"}, {"frequency_cm-1": 702, "symmetry": "E (⊥ c)", "relative_intensity": 69, "raman_active": true, "kinetic_energy": "O 71%, Al 27%"}, {"frequency_cm-1": 715, "symmetry": "A2 (∥ c)", "relative_intensity": 100, "raman_active": false, "kinetic_energy": "O 50%, Al 49%"}, {"frequency_cm-1": 766, "symmetry": "E (⊥ c)", "relative_intensity": 4, "raman_active": true, "kinetic_energy": "O 66%, Al 34%"}, {"frequency_cm-1": 818, "symmetry": "A1", "relative_intensity": null, "raman_active": true, "kinetic_energy": "O 94%"}, {"frequency_cm-1": 903, "symmetry": "E (⊥ c)", "relative_intensity": 91, "raman_active": true, "kinetic_energy": "O 66%, Si 33%", "motion": "stretches Si–O"}, {"frequency_cm-1": 920, "symmetry": "A1", "relative_intensity": null, "raman_active": true, "kinetic_energy": "O 88%", "motion": "stretches Si–O"}, {"frequency_cm-1": 922, "symmetry": "A2 (∥ c)", "relative_intensity": 19, "raman_active": false, "kinetic_energy": "O 88%", "motion": "stretches Si–O"}, {"frequency_cm-1": 953, "symmetry": "E (⊥ c)", "relative_intensity": 32, "raman_active": true, "kinetic_energy": "O 67%, Si 33%", "motion": "stretches Si–O"}, {"frequency_cm-1": 997, "symmetry": "A2 (∥ c)", "relative_intensity": 43, "raman_active": false, "kinetic_energy": "O 59%, Si 40%", "motion": "stretches Si–O"}, {"frequency_cm-1": 998, "symmetry": "A1", "relative_intensity": null, "raman_active": true, "kinetic_energy": "O 61%, Si 38%", "motion": "stretches Si–O"}]}, "ground_state": {"method": "r²SCAN", "program": "dft", "energy_above_hull_meV_per_atom": 17, "magnetic_order": "none"}, "notes_on_the_results": {"notes": ["The second strongest line, at 903 cm⁻¹, is 91% as strong as the strongest, so a small error could make them change places.", "The Born charges, as means over directions and each element's atoms, are 2.46 for Ca, 2.90 for Al, 5.59 for Nb, 3.09 for Si and −1.99 for O. A line's dipole needn't follow from the mean Born charges, since their principal values run from 2.26 to 3.25 for Al and from −3.28 to −1.34 for O."]}, "run_times": {"this_property": ["r²SCAN DFPT Γ-point phonons, permittivity and Born charges with their ground state (23 atoms, 36 k-points, further k-points of its own for the field's response): 42 s on 16 vCPUs (AMD EPYC)."]}}